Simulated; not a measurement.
{"formula": "Pb2AuNpO8", "space_group": "C2/m", "property": "Mössbauer parameters", "of": {"nucleus": "197Au"}, "method": {"name": "r²SCAN", "program": "dft", "known_error": "Those of linear gold(I) were 11 to 38% too small, and those of square-planar gold(III) up to 1.9 mm/s off, most of all where the measured one is near zero. These runs use the DFT code's usual PAW data, as the ground state did."}, "notes": ["The hyperfine field rests on the calculated magnetic order, leaves out its orbital and dipolar parts, which can be as large, and isn't given as a value. It has hardly been tested at this nucleus, and may be several times off.", "Spin–orbit coupling is left out, which can move the gradients at and beside Pb, Au and Np. In our tests it moved some heavy elements' by next to nothing, and Bi's in Bi₂Se₃ by over half.", "The gradients are those of the magnetic state, whose order, uneven filling of the orbitals or slight distortion can give a site a gradient or an asymmetry that the structure's symmetry forbids.", "The remaining notes are on the crystal's structure and ground state.", "A partly filled 5f shell has several states in r²SCAN, and a calculation can end in one that is up to 0.1 eV per atom above the lowest, with another gap and another ranking of the magnetic orders.", "The ground state's moments on neptunium are the spins alone, without the orbital moments that spin–orbit coupling brings. The real moments on neptunium, and their order, may be quite different, or they may vanish.", "r²SCAN puts the filled 5f levels of neptunium too high and the empty ones too low, which can close a gap, and then makes its magnetic order unreliable.", "Without a U, r²SCAN can turn an insulating oxide or halide with moments into a metal.", "r²SCAN can give a metal moments that are too large, or that the real one lacks, and can choose the wrong order."], "caution": "The crystal's structure or ground state is in some doubt; see the notes after the results.", "structure": {"cell": {"a": 7.356, "b": 6.939, "c": 6.941, "beta": 97.67}, "sites": [["Pb", "4i", 0.4682, 0, 0.2424], ["Au", "2a", 0, 0, 0], ["Np", "2c", 0, 0, 0.5], ["O", "4g", 0, 0.295, 0], ["O", "4h", 0, 0.3067, 0.5], ["O", "4i", 0.1659, 0, 0.2516], ["O", "4i", 0.2115, 0, 0.6808]], "relaxed_in": "r²SCAN", "starting_structure": "a calculated one from the Alexandria database"}, "values": {"sites": {"Au": {"isomer_shift_mm_per_s": null, "quadrupole_splitting_mm_per_s": -0.74, "Vzz_1e21_V_per_m2": -6.68, "asymmetry": 0.49, "Vzz_axis": "towards a neighbouring O", "contact_hyperfine_field_T": null}}}, "ground_state": {"method": "r²SCAN", "program": "dft", "energy_above_hull_meV_per_atom": 85, "magnetic_order": "ferromagnetic", "kind_of_order_is_decided_in_this_method": false}, "notes_on_the_results": {"notes": ["The parameters are for atoms at rest. Velocities are for the γ ray of 77.3 keV. The splitting has the sign of eQVzz, for the ground level's tabulated quadrupole moment Q of +547 mb (Stone, IAEA, INDC(NDS)-0833, 2021).", "At Au the isomer shift comes out as +0.40 mm/s.", "At Au the calculation gives a contact hyperfine field of +2.8 T, counted as positive along the crystal's net spin moment.", "By Löwdin's projections in the DFT code, Au's d orbitals hold 9.01 electrons, and dxy + dx²−y² − (dxz + dyz)/2 − dz² is +0.35, with z along the axis of Vzz. These counts move charge from anions to cations, so they compare only between sites with like neighbours, and to about 0.03 electron. A positive imbalance makes Vzz more positive, but uneven p orbitals, which aren't counted, often outweigh it.", "The isomer shift is against a source in Pt, from the density at the nucleus by a straight line that is fitted to the measured shifts of 12 sites. It misses those by nearly a fifth of their range, so the shift isn't given as a value.", "The remaining notes are on the crystal's structure and ground state.", "The magnetic order is undecided, since the lowest states are too close to rank with confidence."]}, "run_times": {"this_property": ["r²SCAN single point with electric field gradients (12 atoms, 1,080 k-points, spin-polarised): 95 s on 16 vCPUs (Intel Xeon).", "r²SCAN single point with electric field gradients on a coarser k-mesh as a check (12 atoms, 576 k-points, spin-polarised): 54 s on 16 vCPUs (Intel Xeon).", "r²SCAN single point (12 atoms, 576 k-points, spin-polarised): 94 s on 16 vCPUs (Intel Xeon).", "Together these used 65 vCPU-minutes."]}}